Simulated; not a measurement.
{"material": "A free film of monoclinic (P2₁/c) ZrO2 with (111) faces, 5 layers of cations thick, at its crystal's own lattice, with 2 × (O replaced by NH) on each face of the cell", "series": ["A free film of monoclinic (P2₁/c) ZrO2 with (111) faces, 5 layers of cations thick, at its crystal's own lattice, with both faces ended alike. What changes is the ending.", "A free film of a compound in the phase monoclinic (P2₁/c) with (111) faces, 5 layers of cations thick, at its crystal's own lattice, with 2 × (O replaced by NH) on each face of the cell. What changes is the compound.", "A free film of ZrO2 with faces that come from the fluorite cube's {111}, 5 layers of cations thick, at its crystal's own lattice, with 2 × (O replaced by NH) on each face of the cell. What changes is the phase and its face.", "A free film of monoclinic (P2₁/c) ZrO2 with (111) faces, 5 layers of cations thick, at its crystal's own lattice, with n × (O replaced by NH) on each face of the cell. What changes is the number n."], "method": "Plane-wave PAW DFT in VASP 6.6.1, with static nuclei and a 600 eV cutoff, on a neutral periodic film of Zr20O36N4H4 with 14 Å of vacuum and a dipole correction. It was cut from the crystal's r²SCAN+rVV10 structure (indexed on a cell of 5.130, 5.234 and 5.291 Å at 90.0°, 99.1° and 90.0°), with a face of 7.328 × 7.442 Å at 115.0°. Energies are on a 1×2 k-mesh that is shifted off Γ. Levels are on a 2×2 one with Γ, which can miss a band's edge, and so are HSE06's energies, as differences from r²SCAN+rVV10's. One-shot HSE06 is HSE06's energy and levels on r²SCAN+rVV10's orbitals, without self-consistency. There is no vibrational energy, substrate or electrode. The learned potential PET-MAD, with an electrostatic term of ours, relaxed 519 arrangements of a face on 1 cut of the crystal, with the inside held, and then 48 whole films. With its steps, r²SCAN+rVV10 relaxed 3 structures, and this is the lowest that keeps the phase. The others ended +0.08 and +0.15 eV from it. No larger cell was searched, and no other phase unless the film fell into it. Every atom was free, with no symmetry. The other functionals' values are single points on that structure and on its crystal's. By our own marks, a film keeps its phase if at most a twentieth of its middle layers' bonds break, as few are new, and as vectors they lie within 0.42 Å of the crystal's on average. A bond that moves by over 1.2 Å counts as broken.", "known_errors": ["We have no measured energy for this sort of ending.", "The crystals' ionisation energies in HSE06, one-shot or self-consistent, against 9 from photoemission on oxides and GaN: 7% off on average (our mark is 10%), and 3 are too large in size; the changes between them are 71% off (mark 50%), and 24 of 27 go the right way. This missed our marks.", "A search with twice the effort, from another seed, found a lower form, by over 0.02 J/m², in 3 of 34 films with an ending or moved ions that keep their phase. The largest gain was 0.09 J/m², or 8% of their mean surface energy.", "The records give the forms so found, but a film with no such start may have missed as much.", "With hydrogen on the faces, the levels depend on which of several nearly tied arrangements is lowest. In 33 of our first 94 watered films with several forms, those within 0.1 eV of each other differed by over 0.5 eV in the vacuum's step, and by up to 1.9 eV, or 30% of an ionisation energy.", "In PBEsol, Quantum ESPRESSO's energies for each area differ from VASP's by 1.1% on average, in 82 of our bare films.", "On average over the 319 of our bare ZrO2 films that had both, one-shot HSE06 differs from self-consistent HSE06 by 0.2% in the energy for each area, +0.05 eV (+0.6%) in the ionisation energy and +0.12 eV (+2.4%) in the gap."], "thickness_at_the_crystal's_density_nm": 1.42, "r²SCAN+rVV10_phase": "Of the 56 bonds that its middle has as cut, it has broken 0, and it has made 0 new. As vectors they lie 0.04 Å from the crystal's. The coordination there is 6.7. So it keeps its phase.", "energies": {"about": "The film's energy over that of its crystal and the gases, for the area of its two faces, so it's their mean. The cell takes up 4 NH3 and gives off 4 H2O, as free molecules at 0 K.", "surface_energy_J_per_m2": {"r²SCAN+rVV10": 2.199, "r²SCAN": 1.997, "PBEsol": 1.855, "LDA": 2.092, "one-shot HSE06": 1.847, "spread_as_percent_of_the_main_value": 16}, "the_compound's_usual_phase": "monoclinic (P2₁/c)", "the_film's_energy_over_that_phase's_crystal_and_the_gases_meV_per_cation": {"r²SCAN+rVV10": 678.4, "r²SCAN": 616.0, "PBEsol": 572.1, "LDA": 645.3, "one-shot HSE06": 569.7}, "coverage": "4.05 × (O replaced by NH) per nm²", "energy_of_the_change_from_the_bare_film_eV": {"for": "each (O replaced by NH)", "r²SCAN+rVV10": 0.98, "r²SCAN": 1.013, "PBEsol": 0.882, "LDA": 0.884, "one-shot HSE06": 0.933, "methods_agree_on_the_sign": "yes"}}, "r²SCAN+rVV10_stress": {"about": "The film's stress beyond its crystal's, as the mean of its two faces. It's positive where a face would shrink, and x is along the cell's first axis.", "surface_stress_N_per_m": {"xx": 3.78, "yy": 1.63, "xy": -1.38}}, "levels_eV": {"the_top's_vacuum_over_the_bottom's": {"r²SCAN+rVV10": 0.0, "r²SCAN": 0.0, "PBEsol": 0.0, "LDA": 0.0}, "about_the_edges": "Against the vacuum beside each face. The film's own edges are its last filled and first empty levels, wherever in the film they lie. The crystal's edges are those of the bulk, placed by the mean potential at the middle layers' cations, so they leave out surface states and confinement.", "the_film's_own_edges": {"r²SCAN+rVV10": {"top": {"ionisation_energy": 6.08, "electron_affinity": 2.0}, "bottom": {"ionisation_energy": 6.08, "electron_affinity": 2.01}, "gap": 4.07}, "one-shot HSE06": {"top": {"ionisation_energy": 6.73, "electron_affinity": 1.57}, "bottom": {"ionisation_energy": 6.73, "electron_affinity": 1.58}, "gap": 5.15}}, "the_crystal's_edges": {"r²SCAN+rVV10": {"top": {"ionisation_energy": 6.29, "electron_affinity": 2.14}, "bottom": {"ionisation_energy": 6.29, "electron_affinity": 2.14}, "gap": 4.15}, "one-shot HSE06": {"top": {"ionisation_energy": 7.02, "electron_affinity": 1.71}, "bottom": {"ionisation_energy": 7.02, "electron_affinity": 1.71}, "gap": 5.31}}, "change_in_the_crystal's_ionisation_energy_from_the_bare_film_as_the_faces'_mean": {"r²SCAN+rVV10": -0.91, "one-shot HSE06": -0.91, "methods_agree_on_the_sign": "yes"}}, "r²SCAN+rVV10_structure": {"about": "Coordinations are Hoppe's effective ones, with their weighted bond lengths. An anion's charge is Bader's, with its hydrogens'. A face's anions are those down to 1.2 Å under its outer layer of cations.", "space_group_within_0.05_A": "P-1", "its_cut_leaves_two_like_faces": true, "the_crystal": {"coordination": 6.7, "bond_A": 2.143, "bader_charge_e": 2.67, "anions": ["4 O on 3 cations at 2.10 Å, -1.31 e", "4 O on 4 cations at 2.21 Å, -1.36 e"]}, "layers_of_cations_from_the_top": {"coordination": [5.6, 6.7, 6.7, 6.7, 5.6], "bond_A": [2.136, 2.144, 2.14, 2.144, 2.136], "bader_charge_e": [2.59, 2.66, 2.67, 2.66, 2.59]}, "spacings_between_them_A": [2.798, 2.841, 2.841, 2.798], "their_changes_from_the_crystal's_percent": [-1.4, 0.1, 0.1, -1.4], "each_face's_anions_and_any_foreign_ones_inside": {"top": ["1 N on 4 cations at 2.15 Å, -1.69 e", "1 NH2 on 2 cations at 2.33 Å, -0.65 e", "1 O on 2 cations at 2.02 Å, -1.29 e", "4 O on 3 cations at 2.17 Å, -1.34 e", "1 O on 4 cations at 2.22 Å, -1.34 e"], "bottom": ["1 N on 4 cations at 2.15 Å, -1.69 e", "1 NH2 on 2 cations at 2.33 Å, -0.65 e", "1 O on 2 cations at 2.02 Å, -1.29 e", "4 O on 3 cations at 2.17 Å, -1.34 e", "1 O on 4 cations at 2.22 Å, -1.34 e"]}, "cell_A": [[7.328, 0.0, 0.0], [-3.15, 6.743, 0.0], [0.0, 0.0, 29.8]], "fractional_positions": {"H": "0.2132 0.2238 0.7647; 0.4518 0.2906 0.7559; 0.1129 0.8609 0.2441; 0.3515 0.9278 0.2353", "N": "0.3177 0.2526 0.7400; 0.1865 0.6816 0.6739; 0.3784 0.4702 0.3260; 0.2470 0.8991 0.2600", "O": "0.9760 0.3471 0.7201; 0.5359 0.0002 0.7170; 0.9493 0.8518 0.7107; 0.5750 0.5311 0.6737; 0.1304 0.1689 0.6585; 0.7740 0.2751 0.6494; 0.7015 0.9095 0.6347; 0.3532 0.0146 0.6258; 0.8955 0.6532 0.6192; 0.3024 0.4967 0.6122; 0.5385 0.3352 0.5774; 0.9402 0.1748 0.5709; 0.4866 0.8244 0.5644; 0.1411 0.9269 0.5553; 0.0544 0.5591 0.5407; 0.7135 0.6685 0.5322; 0.2632 0.3180 0.5228; 0.6635 0.1607 0.5174; 0.9014 0.9906 0.4826; 0.3016 0.8333 0.4772; 0.8513 0.4829 0.4678; 0.5104 0.5923 0.4593; 0.4237 0.2244 0.4446; 0.0782 0.3270 0.4356; 0.6245 0.9764 0.4291; 0.0263 0.8162 0.4226; 0.2622 0.6547 0.3878; 0.6693 0.4985 0.3808; 0.2115 0.1370 0.3742; 0.8631 0.2419 0.3653; 0.7909 0.8766 0.3505; 0.4343 0.9828 0.3415; 0.9897 0.6205 0.3263; 0.6155 0.2999 0.2893; 0.0288 0.1518 0.2830; 0.5889 0.8048 0.2799", "Zr": "0.8094 0.0602 0.6934; 0.2656 0.9811 0.6929; 0.2723 0.4490 0.6856; 0.8721 0.5463 0.6850; 0.6215 0.6459 0.6018; 0.1890 0.7167 0.5988; 0.6566 0.1219 0.5920; 0.2160 0.1874 0.5888; 0.9858 0.3051 0.5047; 0.5502 0.3778 0.5024; 0.0147 0.7735 0.4975; 0.5791 0.8463 0.4953; 0.3488 0.9640 0.4112; 0.9082 0.0295 0.4080; 0.3757 0.4348 0.4012; 0.9431 0.5056 0.3982; 0.6929 0.6057 0.3150; 0.2926 0.7029 0.3144; 0.2990 0.1709 0.3071; 0.7553 0.0918 0.3065"}}, "run_times": ["a crystal's r²SCAN+rVV10 relaxation in VASP, with steps from PET-MAD (12 atoms): 274 s on 16 vCPUs (AMD EPYC).", "a search of the faces with the learned potential PET-MAD, 5 runs (60 to 64 atoms): 219 to 368 s each on 16 vCPUs (AMD EPYC, Intel Xeon).", "a film's r²SCAN+rVV10 relaxation in VASP, with steps from PET-MAD, 4 runs (60 to 64 atoms): 483 to 1,097 s each on 16 vCPUs (AMD EPYC).", "relaxations with the learned potential PET-MAD, 2 runs (60 to 64 atoms): 29 to 36 s each on 8 vCPUs (AMD EPYC).", "a film's single points in VASP, in r²SCAN+rVV10, r²SCAN, PBEsol and the LDA, with Bader's charges by critic2, 2 runs (60 to 64 atoms): 962 to 1,324 s each on 16 vCPUs (Intel Xeon).", "a film's one-shot HSE06 single point in VASP, after one in r²SCAN+rVV10 (64 atoms): 971 s on 32 vCPUs (AMD EPYC).", "a crystal's single points in VASP, in r²SCAN+rVV10, r²SCAN, PBEsol and the LDA, with Bader's charges by critic2 (12 atoms): 274 s on 8 vCPUs (AMD EPYC).", "a crystal's one-shot HSE06 single point in VASP, after one in r²SCAN+rVV10, 2 runs (12 atoms): 165 to 197 s each on 8 vCPUs (AMD EPYC, Intel Xeon).", "a crystal's single points in VASP, in r²SCAN+rVV10, r²SCAN, PBEsol and the LDA, with Bader's charges by critic2 (12 atoms): 179 s on 16 vCPUs (AMD EPYC).", "a film's one-shot HSE06 single point in VASP, after one in r²SCAN+rVV10 (60 atoms): 1,140 s on 16 vCPUs (AMD EPYC).", "a molecule's r²SCAN+rVV10 relaxation in VASP, and its single points in the other functionals, 2 runs (3 to 4 atoms): 344 to 457 s each on 16 vCPUs (AMD EPYC, Intel Xeon)."]}